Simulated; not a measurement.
{"formula": "Ge3N4", "space_group": "Fd-3m", "property": "the band gap as a Kohn–Sham gap plus an explicit derivative discontinuity", "method": {"name": "the GLLB-SC potential, starting from the crystal as relaxed in r²SCAN", "program": "GPAW 26.7.0", "run_in": "GLLB-SC", "in_general": "Kuisma and colleagues' potential (2010) models exact exchange, and jumps when an electron is added. It runs self-consistently on the ground state's structure, in any antiferromagnetic order, without spin–orbit coupling. Against measured gaps (Tran and Blaha's list, 2017), at measured cells, ours err by 0.35 eV without bias for 29 common s–p semiconductors. They average 0.8 eV too high for 19 wide-gap insulators, and 0.9 too low for four copper(I) compounds. GPAW gives the levels and the discontinuity, and our own scripts find the band edges. Any check in JDFTx uses pseudopotentials from an atomic solver of our own, since it can't read GPAW's files."}, "structure": {"origin_choice": 2, "cell": {"a": 8.215}, "sites": [["Ge", "8a", 0.125, 0.125, 0.125], ["Ge", "16d", 0.5, 0.5, 0.5], ["N", "32e", 0.2581, 0.2581, 0.2581]], "relaxed_in": "r²SCAN", "starting_structure": "a calculated one from the Materials Project"}, "values": {"band_gap_in_GLLB-SC_in_eV": 3.56, "excess_of_the_least_direct_gap_over_the_band_gap_in_GLLB-SC_in_eV": 0.06}, "notes_on_the_results": {"notes": ["Band gap in GLLB-SC, by GPAW, on the structure that r²SCAN gave: 3.56 eV, indirect, from a point near k = (0.55, 0.55, 0) to Γ. The least direct gap is 3.63 eV, at Γ. Here k is in the reciprocal axes of the conventional cell.", "The Kohn–Sham levels lie 2.67 eV apart, and the derivative discontinuity raises the empty ones by 0.89 eV.", "Band gap in r²SCAN itself, by our DFT code in the ground state: 2.68 eV, indirect, from a point near k = (0.56, 0.56, 0) to Γ."]}, "run_times": {"this_calculation": ["GPAW, GLLB-SC ground state and band-edge search (14 atoms, 4×4×4 k-mesh): 2.3 min on 16 vCPUs (AMD EPYC)."]}}